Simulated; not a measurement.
{"formula": "Ba2PdPtZn6", "space_group": "Fm-3m", "property": "orbital make-up of the electronic states", "method": {"name": "r²SCAN, with Löwdin's projections of the states", "program": "our DFT code", "known_error": "In our tests on 61 crystals, our DFT code and VASP agreed within 0.05 eV on a centre and 1 point on a share nine times in ten, but another choice of orbitals often changes a share by 10 to 60% of itself, and typically moves a centre by 0.1 eV, or by 0.3 for an early metal's d and 0.7 for a metal's p."}, "notes": ["Our DFT code projects the states on free atoms' orbitals, made orthogonal by Löwdin's method, and our own script averages over energy, so counts and shares are approximate.", "A shell's centre is the mean energy of the middle 80% of its filled states, over all its element's atoms, and its marks are the means around their 10% and 90% points. Its count includes its share of the bonds, so a formally empty shell has one too.", "In our tests against measurement (in arXiv:1505.05245 and arXiv:2007.11150), r²SCAN put the d states of Zn and Cd 1.6 to 3.2 eV too high.", "Energies are from the Fermi level, and states are counted down to −12 eV, or −17 for Ba 5p and Zn 3d. A shell may have gaps between its marks, so its centre is a mean and needn't be a level. Weight in a distant band can pull a mark far out, and the centre too.", "Densities of states are of both spins, and are converged to about 5%, except beside narrow peaks and in dips. Those at the Fermi level are averaged over about 0.1 eV, so beside a steep edge they take in its tail.", "The rest of the states lies in shells that aren't named, such as most elements' outer s, or in no orbital, as between the atoms. Most metals' empty p shells aren't projected on, so their neighbours' counts and shares take in part of that weight.", "The empty d shell of Ba is projected on for the shares, and not for the counts.", "The d shell of Ba is wide enough to take in part of the neighbours' states, so its weight at the Fermi level can be too high.", "These states are calculated without spin–orbit coupling, which would split Ba 5p and Pt 5d."], "structure": {"cell": {"a": 9.778}, "sites": [["Ba", "8c", 0.25, 0.25, 0.25], ["Pd", "4a", 0, 0, 0], ["Pt", "4b", 0.5, 0.5, 0.5], ["Zn", "24e", 0.2493, 0, 0]], "relaxed_in": "r²SCAN", "starting_structure": "a calculated one from the Alexandria database"}, "values": {"filled_shells": {"Ba 5p": {"electrons_per_atom": 6.0, "centre_eV": -14.4, "lower_mark_eV": -14.5, "upper_mark_eV": -14.3}, "Pd 4d": {"electrons_per_atom": 9.6, "centre_eV": -3.72, "lower_mark_eV": -5.3, "upper_mark_eV": -3.0}, "Pt 5d": {"electrons_per_atom": 9.4, "centre_eV": -3.76, "lower_mark_eV": -5.8, "upper_mark_eV": -2.8}, "Zn 3d": {"electrons_per_atom": 10.0, "centre_eV": -7.39, "lower_mark_eV": -7.7, "upper_mark_eV": -7.1}}, "states_at_the_fermi_level_per_eV_per_atom": 0.38, "mean_states_per_eV_per_atom_in_ranges_from_the_fermi_level": {"−1.5 to 0 eV": 0.31, "−0.3 to 0 eV": 0.28, "0 to 0.3 eV": 0.63, "0 to 1.5 eV": 0.49}, "shares_at_the_fermi_level_percent": {"Ba 5d": 62, "Pt 5d": 4, "Pd 4d": 3, "Zn 3d": 1, "the rest": 29}, "states_at_the_fermi_level_per_eV_per_atom_of_its_element": {"Ba 5d": 1.2, "Pd 4d": 0.12, "Pt 5d": 0.16, "Zn 3d": 0.005}}, "ground_state": {"method": "r²SCAN", "program": "our DFT code", "energy_above_hull_meV_per_atom": 51, "magnetic_order": "none"}, "notes_on_the_results": {"notes": ["Within 1.5 eV of the Fermi level the density of states, per eV and atom and averaged over about 0.1 eV, is highest (0.72) at +0.25 eV. It stays above half of that from −0.03 to +0.58 eV. Within 1.5 eV of the Fermi level it is lowest (0.20) at +0.80 eV."]}, "run_times": {"this_property": ["Our DFT code, r²SCAN single point with density of states, 2 runs (10 atoms, 7×7×7 k-mesh, 12×12×12 k-mesh for the density of states): 11 to 13 s each on 16 vCPUs (AMD EPYC).", "Of these, the runs added for the analysis of the shells (methods run: r²SCAN) used 2.9 vCPU-minutes.", "Of these, the runs added for the analysis of the Fermi level (methods run: r²SCAN) used 3.5 vCPU-minutes.", "A calculation may also rest on runs that weren't added for it."]}}